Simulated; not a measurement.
{"formula": "ZnCrO4", "space_group": "Cmcm", "property": "infrared spectrum", "method": {"name": "r²SCAN, from the harmonic vibrations at Γ and the Born charges", "program": "dft", "known_error": "In our tests of r²SCAN on 200 measured infrared and Raman lines of 41 crystals, half of the frequencies were within 1.6% and nine in ten within 7%, soft ones worst, but no intensity was compared with a measurement."}, "notes": ["By symmetry, the optical modes are 5Ag + 4B1g + 2B2g + 4B3g, seen in Raman spectra alone; 5B1u + 6B2u + 4B3u, seen in infrared spectra alone; and 3Au, seen in neither.", "Only a few kinds of bond are examined in naming a mode's motion, so it may also stretch others.", "The lines are at their harmonic, transverse frequencies. Stability away from Γ wasn't calculated. Intensities are areas, averaged over directions and for a mole of the formula as it's written. A relative one has the largest as 100, and is null where symmetry forbids the line. Brackets give the direction of the field that is absorbed. Only the main shares of the kinetic energy are given.", "The remaining notes are on the crystal's structure and ground state.", "The gap in r²SCAN is typically 20 to 30% too narrow, by our tests."], "structure": {"cell": {"a": 5.503, "b": 8.281, "c": 6.279}, "sites": [["Zn", "4a", 0, 0, 0], ["Cr", "4c", 0, 0.3587, 0.25], ["O", "8f", 0, 0.2461, 0.0412], ["O", "8g", 0.2481, 0.974, 0.25]], "relaxed_in": "r²SCAN", "starting_structure": "a calculated one from the Materials Project"}, "values": {"infrared_active_lines": 15, "strongest_line_cm-1": 807, "its_intensity_km_per_mol": 1457, "total_intensity_km_per_mol": 3993, "highest_polar_longitudinal_frequency_cm-1": 1025, "lines": [{"frequency_cm-1": 120, "symmetry": "B1u (∥ c)", "relative_intensity": 1, "raman_active": false, "kinetic_energy": "Zn 71%, O 28%"}, {"frequency_cm-1": 124, "symmetry": "Au", "relative_intensity": null, "raman_active": false, "kinetic_energy": "Zn 97%"}, {"frequency_cm-1": 132, "symmetry": "B3g", "relative_intensity": null, "raman_active": true, "kinetic_energy": "O 62%, Cr 38%", "motion": "shifts CrO₄ groups"}, {"frequency_cm-1": 158, "symmetry": "B1u (∥ c)", "relative_intensity": 2, "raman_active": false, "kinetic_energy": "Zn 69%, Cr 18%"}, {"frequency_cm-1": 158, "symmetry": "B3u (∥ a)", "relative_intensity": 9, "raman_active": false, "kinetic_energy": "O 58%, Zn 36%"}, {"frequency_cm-1": 159, "symmetry": "B1g", "relative_intensity": null, "raman_active": true, "kinetic_energy": "O 67%, Cr 33%", "motion": "shifts CrO₄ groups"}, {"frequency_cm-1": 162, "symmetry": "Ag", "relative_intensity": null, "raman_active": true, "kinetic_energy": "O 51%, Cr 49%", "motion": "shifts CrO₄ groups"}, {"frequency_cm-1": 173, "symmetry": "B1g", "relative_intensity": null, "raman_active": true, "kinetic_energy": "O 85%", "motion": "turns CrO₄ groups"}, {"frequency_cm-1": 204, "symmetry": "B2u (∥ b)", "relative_intensity": 13, "raman_active": false, "kinetic_energy": "Zn 74%, O 17%"}, {"frequency_cm-1": 216, "symmetry": "B3u (∥ a)", "relative_intensity": 17, "raman_active": false, "kinetic_energy": "O 69%, Zn 27%", "motion": "turns CrO₄ groups"}, {"frequency_cm-1": 220, "symmetry": "B2g", "relative_intensity": null, "raman_active": true, "kinetic_energy": "O 100%", "motion": "turns CrO₄ groups"}, {"frequency_cm-1": 233, "symmetry": "Au", "relative_intensity": null, "raman_active": false, "kinetic_energy": "O 98%", "motion": "turns CrO₄ groups"}, {"frequency_cm-1": 242, "symmetry": "B2u (∥ b)", "relative_intensity": 1, "raman_active": false, "kinetic_energy": "Zn 86%"}, {"frequency_cm-1": 288, "symmetry": "B1u (∥ c)", "relative_intensity": 7, "raman_active": false, "kinetic_energy": "O 75%, Zn 21%", "motion": "turns CrO₄ groups"}, {"frequency_cm-1": 321, "symmetry": "B3g", "relative_intensity": null, "raman_active": true, "kinetic_energy": "O 78%, Cr 22%", "motion": "turns CrO₄ groups"}, {"frequency_cm-1": 362, "symmetry": "Ag", "relative_intensity": null, "raman_active": true, "kinetic_energy": "O 99%", "motion": "bends CrO₄ groups"}, {"frequency_cm-1": 376, "symmetry": "B3u (∥ a)", "relative_intensity": 0, "raman_active": false, "kinetic_energy": "O 76%, Cr 24%", "motion": "bends CrO₄ groups"}, {"frequency_cm-1": 378, "symmetry": "B2g", "relative_intensity": null, "raman_active": true, "kinetic_energy": "O 100%", "motion": "bends CrO₄ groups"}, {"frequency_cm-1": 397, "symmetry": "B2u (∥ b)", "relative_intensity": 0, "raman_active": false, "kinetic_energy": "O 87%", "motion": "bends CrO₄ groups"}, {"frequency_cm-1": 402, "symmetry": "Au", "relative_intensity": null, "raman_active": false, "kinetic_energy": "O 99%", "motion": "bends CrO₄ groups"}, {"frequency_cm-1": 404, "symmetry": "B1g", "relative_intensity": null, "raman_active": true, "kinetic_energy": "O 86%", "motion": "bends CrO₄ groups"}, {"frequency_cm-1": 412, "symmetry": "B2u (∥ b)", "relative_intensity": 4, "raman_active": false, "kinetic_energy": "O 86%", "motion": "bends CrO₄ groups"}, {"frequency_cm-1": 413, "symmetry": "Ag", "relative_intensity": null, "raman_active": true, "kinetic_energy": "O 85%, Cr 15%", "motion": "bends CrO₄ groups"}, {"frequency_cm-1": 414, "symmetry": "B3g", "relative_intensity": null, "raman_active": true, "kinetic_energy": "O 93%", "motion": "bends CrO₄ groups"}, {"frequency_cm-1": 416, "symmetry": "B1u (∥ c)", "relative_intensity": 3, "raman_active": false, "kinetic_energy": "O 81%, Cr 15%", "motion": "bends CrO₄ groups"}, {"frequency_cm-1": 775, "symmetry": "B1g", "relative_intensity": null, "raman_active": true, "kinetic_energy": "O 61%, Cr 39%", "motion": "stretches Cr–O antisymmetrically"}, {"frequency_cm-1": 807, "symmetry": "B3u (∥ a)", "relative_intensity": 100, "raman_active": false, "kinetic_energy": "O 63%, Cr 37%", "motion": "stretches Cr–O antisymmetrically"}, {"frequency_cm-1": 848, "symmetry": "Ag", "relative_intensity": null, "raman_active": true, "kinetic_energy": "O 79%, Cr 21%", "motion": "stretches Cr–O"}, {"frequency_cm-1": 850, "symmetry": "B2u (∥ b)", "relative_intensity": 33, "raman_active": false, "kinetic_energy": "O 85%", "motion": "stretches Cr–O"}, {"frequency_cm-1": 956, "symmetry": "B1u (∥ c)", "relative_intensity": 49, "raman_active": false, "kinetic_energy": "O 68%, Cr 32%", "motion": "stretches Cr–O antisymmetrically"}, {"frequency_cm-1": 957, "symmetry": "Ag", "relative_intensity": null, "raman_active": true, "kinetic_energy": "O 86%", "motion": "stretches Cr–O"}, {"frequency_cm-1": 970, "symmetry": "B2u (∥ b)", "relative_intensity": 34, "raman_active": false, "kinetic_energy": "O 84%, Cr 16%", "motion": "stretches Cr–O"}, {"frequency_cm-1": 983, "symmetry": "B3g", "relative_intensity": null, "raman_active": true, "kinetic_energy": "O 67%, Cr 33%", "motion": "stretches Cr–O antisymmetrically"}]}, "ground_state": {"method": "r²SCAN", "program": "dft", "energy_above_hull_meV_per_atom": 0, "magnetic_order": "none"}, "notes_on_the_results": {"notes": ["The Born charges, as means over directions and each element's atoms, are 2.80 for Zn, 3.42 for Cr and −1.56 for O. A line's dipole needn't follow from the mean Born charges, since their principal values run from −3.77 to −0.48 for O."]}, "run_times": {"this_property": ["r²SCAN DFPT Γ-point phonons, permittivity and Born charges with their ground state (12 atoms, 128 k-points, further k-points of its own for the field's response): 3.3 min on 4 vCPUs (AMD EPYC 7R43)."]}}